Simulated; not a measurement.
{"material": "amorphous SiO₂/largely crystalline HfO₂ with an oxide layer of 50% Ba and 50% Mg", "family": "dipole layers between amorphous silica and largely crystalline hafnia", "design": {"dopant": "Ba", "codopant": "Mg", "share": 50}, "added_cations_1e14_per_cm2": {"Ba": 3.63, "Mg": 3.63}, "method": "Learned potentials made this structure. NEP89 quenched the two films, and PET-MAD relaxed them, and then, with every mass set to 25 u, melted the middle of the stack at 5000 K, held it at 3200 K for 4.5 ps, cooled it to 1400 K in 9 ps and then to 100 K, and relaxed it. r²SCAN at 500 eV (PAW, Γ point, dipole correction) then relaxed it for up to 12 steps, towards 0.12 eV/Å. Atoms tagged 0 stayed where the potentials put them, and those tagged 2 moved as one body. The undoped stacks' and crystalline oxides' values were calculated beforehand in the DFT code, with the same PAW files. A threshold shift is the vacuum step of a blank, which is the same stack with a layer of HfO₂, less this stack's.", "check_against_measurements": "This method missed its check: for six elements, differences between mean shifts were 0.32 V off, where 0.25 was allowed and predicting no change gives 0.44. That supports a large change's direction, and not its size. The other quantities are unchecked. No measured shift was compared for Ba.", "limits": "There is no silicon channel, gate metal or fixed charge, and the layer was put at the interface by hand. The potentials have no explicit long-range electrostatics. PET-MAD's energies favour large dipoles more than r²SCAN's do, so it probably exaggerates differences between layers. The slab's free faces can set its gap. The melt's height is fixed by an assumed volume for each oxide, which the added thickness mostly repeats.", "note": "This is one small glass. Its step scatters from glass to glass by 0.6 to 1.2 V, depending on the layer, so only the mean of many is a prediction. A state's shares are as the DFT code divides it among the atoms, and another division would give other shares.", "zero_of_the_shifts": "The blank only adds HfO₂ to HfO₂, which should shift nothing, yet its vacuum step lies 0.26 ± 0.05 V from that of the stack with no layer, for an unknown cause. So the zero of these shifts is unsure by about that much, and those from the blank were mostly more negative than the measured ones.", "threshold_shift_of_all_cells_V": {"mean": -0.983, "standard_error": 0.074, "cells": 128, "mean_from_the_stack_with_no_layer": -0.718}, "r2SCAN": {"vacuum_step_hafnia_less_silica_eV": -0.277, "slab_gap_eV": 3.929, "highest_filled_state_shares": {"O": 0.95, "Si": 0.0, "Hf": 0.05, "Mg": 0.0, "Ba": 0.0}, "lowest_empty_state_shares": {"O": 0.51, "Si": 0.01, "Hf": 0.39, "Mg": 0.04, "Ba": 0.05}, "threshold_shift_V": -1.341, "largest_force_left_eV_per_angstrom": 0.066, "dopants": {"Ba": {"effective_coordination_number": 5.49, "oxygen_bond_angstrom": 2.708, "share_of_its_oxygens_on_Si": 0.6, "share_of_its_oxygens_on_Hf": 0.45}, "Mg": {"effective_coordination_number": 3.74, "oxygen_bond_angstrom": 1.993, "share_of_its_oxygens_on_Si": 0.5, "share_of_its_oxygens_on_Hf": 0.57}}, "Si_O_Si_bridges": 41, "oxygens_on_one_Si": 14, "O_O_bonds": 0}, "structure_from_the_learned_potentials": {"cell_angstrom": [10.5, 10.5, 29.0], "elements": "O O O O Si O Si O O O O O Si O O Si Si Si O Si Si O O O Si O Si O O Si O O O Si O O O O O Si Si O O Si O O O O O Si Si O O O O O O Si Si O Si O O O Si Si O O Si O O Si O O Hf Hf O O O O O O O O O Hf Hf O Hf O Hf Hf Hf Hf O O Hf O Hf O O O O O O O O Hf Hf O Hf Hf Hf O O O Hf O O O O O O Hf O Hf O O O O O O Hf Hf O O O Hf O O O O Hf Hf O O Mg Ba Ba Ba Mg O Ba O O Mg O O Mg O", "tags": "1011000011011110101110010000111011011111000100010111010000001110010100101121121211222112121112222122121112122222112222212112111112122121111222121111111111111111", "positions_angstrom": [[5.607, 6.614, 10.321], [8.443, 6.073, 7.887], [6.589, 4.816, 12.356], [2.039, 6.248, 12.599], [9.724, 2.888, 8.368], [2.887, 0.908, 8.072], [4.263, 3.494, 7.04], [10.034, 6.24, 5.877], [1.294, 9.441, 9.728], [10.141, 8.415, 14.428], [4.219, 4.968, 6.373], [10.312, 6.649, 10.154], [2.263, 0.322, 9.619], [3.453, 5.172, 10.339], [5.544, 9.048, 15.046], [7.697, 0.242, 5.898], [4.25, 1.231, 11.625], [8.454, 5.959, 6.253], [5.828, 9.212, 12.27], [5.64, 8.33, 13.64], [4.27, 3.771, 10.074], [3.634, 6.554, 8.235], [2.22, 6.694, 6.071], [1.114, 3.868, 10.872], [1.938, 1.7, 6.986], [7.77, 4.581, 5.663], [6.352, 8.117, 6.157], [4.83, 7.526, 6.013], [8.032, 5.632, 10.385], [6.702, 10.237, 11.389], [8.146, 10.435, 12.002], [3.028, 2.708, 6.284], [8.937, 8.866, 9.185], [9.251, 5.749, 9.303], [8.655, 2.882, 7.18], [9.564, 2.183, 9.889], [1.878, 8.812, 12.932], [5.86, 4.082, 10.0], [3.867, 2.756, 11.22], [0.37, 2.512, 10.938], [7.491, 9.409, 8.541], [9.236, 10.458, 5.454], [0.541, 7.594, 7.972], [1.219, 8.605, 14.476], [6.641, 9.567, 5.425], [3.904, 3.24, 8.632], [10.012, 4.357, 9.003], [6.642, 9.761, 9.84], [6.643, 8.289, 7.74], [4.058, 6.618, 9.832], [6.522, 5.309, 10.848], [2.056, 7.368, 15.122], [7.672, 0.173, 7.532], [10.388, 3.457, 17.77], [0.144, 10.117, 7.739], [0.609, 8.67, 5.57], [5.844, 3.1, 6.869], [0.024, 8.908, 8.82], [0.727, 7.261, 6.371], [7.322, 1.73, 5.346], [0.594, 3.145, 13.964], [3.983, 1.188, 13.203], [3.164, 7.647, 10.732], [1.306, 0.767, 5.814], [0.179, 10.134, 6.109], [2.871, 7.634, 12.383], [0.671, 2.4, 7.787], [1.657, 9.921, 15.389], [3.73, 6.478, 6.638], [7.495, 7.1, 5.611], [3.593, 0.162, 10.572], [7.357, 3.101, 6.252], [10.292, 0.38, 17.638], [10.07, 5.314, 20.058], [7.359, 7.078, 23.226], [0.874, 3.877, 19.504], [4.813, 6.726, 17.883], [8.507, 1.828, 23.654], [3.198, 1.946, 16.162], [8.833, 3.58, 21.841], [10.416, 1.908, 19.955], [1.697, 8.606, 18.784], [3.257, 5.325, 23.652], [0.859, 3.576, 21.648], [0.82, 8.828, 23.607], [6.208, 10.312, 19.451], [0.848, 10.222, 19.444], [8.508, 8.826, 23.654], [6.322, 3.85, 19.546], [6.108, 3.58, 21.642], [4.116, 2.697, 14.518], [1.316, 1.039, 16.384], [0.321, 7.073, 19.185], [7.359, 3.578, 23.228], [3.263, 8.832, 23.651], [6.067, 8.83, 23.596], [4.699, 8.83, 22.121], [1.887, 5.73, 19.156], [9.951, 8.829, 22.132], [3.262, 1.829, 23.65], [7.039, 8.61, 18.639], [3.578, 3.578, 21.833], [7.58, 3.091, 18.078], [5.074, 3.694, 17.788], [2.197, 3.359, 13.824], [3.583, 7.079, 21.841], [2.734, 3.33, 18.965], [4.698, 1.83, 22.121], [7.362, 0.077, 23.228], [0.818, 1.83, 23.609], [9.95, 1.829, 22.133], [2.112, 3.577, 23.231], [3.985, 1.895, 18.194], [4.306, 4.769, 14.385], [8.831, 7.082, 21.836], [6.062, 5.329, 23.598], [2.112, 7.078, 23.232], [6.109, 7.077, 21.64], [0.861, 7.081, 21.647], [7.274, 5.533, 19.362], [3.582, 0.081, 21.834], [5.205, 0.351, 17.824], [6.037, 2.736, 14.922], [2.117, 0.078, 23.233], [4.239, 7.527, 13.228], [6.018, 7.096, 19.459], [4.793, 5.223, 20.011], [2.289, 0.723, 18.26], [5.082, 1.881, 19.942], [0.814, 5.333, 23.6], [2.586, 5.014, 16.498], [8.505, 5.331, 23.651], [4.696, 5.328, 22.123], [3.549, 5.176, 18.194], [6.066, 1.831, 23.595], [4.895, 8.807, 20.056], [7.72, 5.115, 15.669], [9.119, 1.876, 18.41], [9.984, 8.842, 19.995], [8.835, 0.078, 21.842], [0.861, 0.077, 21.652], [6.11, 0.078, 21.642], [2.368, 5.413, 14.593], [9.946, 5.332, 22.127], [7.909, 0.789, 19.436], [5.881, 1.162, 11.419], [6.663, 3.719, 16.488], [9.038, 7.961, 12.212], [8.043, 7.953, 16.208], [7.734, 2.395, 12.958], [9.662, 4.969, 16.412], [9.988, 6.648, 17.485], [3.771, 8.839, 16.879], [0.225, 4.633, 14.57], [10.38, 2.51, 12.576], [6.327, 5.413, 14.177], [6.87, 7.267, 13.722], [1.386, 1.334, 10.516], [1.431, 5.655, 10.818], [0.188, 2.055, 15.101]]}, "structure_after_r2SCAN": {"cell_angstrom": [10.5, 10.5, 29.0], "elements": "O O O O Si O Si O O O O O Si O O Si Si Si O Si Si O O O Si O Si O O Si O O O Si O O O O O Si Si O O Si O O O O O Si Si O O O O O O Si Si O Si O O O Si Si O O Si O O Si O O Hf Hf O O O O O O O O O Hf Hf O Hf O Hf Hf Hf Hf O O Hf O Hf O O O O O O O O Hf Hf O Hf Hf Hf O O O Hf O O O O O O Hf O Hf O O O O O O Hf Hf O O O Hf O O O O Hf Hf O O Mg Ba Ba Ba Mg O Ba O O Mg O O Mg O", "tags": "1011000011011110101110010000111011011111000100010111010000001110010100101121121211222112121112222122121112122222112222212112111112122121111222121111111111111111", "positions_angstrom": [[5.561, 6.541, 10.329], [8.443, 6.073, 7.887], [6.513, 4.72, 12.327], [1.982, 6.065, 12.501], [9.724, 2.888, 8.368], [2.887, 0.908, 8.072], [4.263, 3.494, 7.04], [10.034, 6.24, 5.877], [1.314, 9.395, 9.702], [9.874, 8.182, 14.328], [4.219, 4.968, 6.373], [10.254, 6.634, 10.146], [2.249, 0.28, 9.57], [3.408, 5.108, 10.317], [5.409, 8.997, 15.005], [7.697, 0.242, 5.898], [4.174, 1.135, 11.584], [8.454, 5.959, 6.253], [5.802, 9.065, 12.221], [5.502, 8.246, 13.622], [4.25, 3.718, 10.089], [3.634, 6.554, 8.235], [2.22, 6.694, 6.071], [0.971, 3.769, 10.962], [1.938, 1.7, 6.986], [7.77, 4.581, 5.663], [6.352, 8.117, 6.157], [4.83, 7.526, 6.013], [7.984, 5.572, 10.366], [6.647, 10.174, 11.405], [8.078, 10.375, 12.035], [3.028, 2.708, 6.284], [8.932, 8.862, 9.168], [9.211, 5.727, 9.303], [8.655, 2.882, 7.18], [9.503, 2.116, 9.809], [1.63, 8.595, 12.859], [5.838, 4.012, 9.974], [3.836, 2.683, 11.213], [0.268, 2.386, 10.898], [7.491, 9.409, 8.541], [9.236, 10.458, 5.454], [0.541, 7.594, 7.972], [0.953, 8.343, 14.381], [6.641, 9.567, 5.425], [3.904, 3.24, 8.632], [10.012, 4.357, 9.003], [6.629, 9.758, 9.833], [6.643, 8.289, 7.74], [4.011, 6.566, 9.838], [6.479, 5.233, 10.831], [1.753, 7.068, 15.001], [7.672, 0.173, 7.532], [10.06, 2.968, 17.53], [0.144, 10.117, 7.739], [0.609, 8.67, 5.57], [5.844, 3.1, 6.869], [0.024, 8.908, 8.82], [0.727, 7.261, 6.371], [7.322, 1.73, 5.346], [0.365, 2.852, 13.839], [3.752, 0.964, 13.106], [3.103, 7.581, 10.722], [1.306, 0.767, 5.814], [0.179, 10.134, 6.109], [2.729, 7.5, 12.35], [0.671, 2.4, 7.787], [1.386, 9.639, 15.298], [3.73, 6.478, 6.638], [7.495, 7.1, 5.611], [3.587, 0.094, 10.481], [7.357, 3.101, 6.252], [9.902, -0.061, 17.415], [9.647, 4.857, 19.835], [6.917, 6.632, 23.016], [0.466, 3.43, 19.311], [4.401, 6.284, 17.657], [8.065, 1.382, 23.444], [2.837, 1.606, 16.036], [8.391, 3.134, 21.631], [9.963, 1.48, 19.752], [1.305, 8.177, 18.599], [2.814, 4.879, 23.441], [0.417, 3.13, 21.438], [0.378, 8.382, 23.396], [5.787, 9.88, 19.269], [0.431, 9.775, 19.242], [8.066, 8.38, 23.444], [5.918, 3.43, 19.37], [5.666, 3.134, 21.431], [3.85, 2.41, 14.478], [0.951, 0.745, 16.278], [-0.056, 6.634, 19.026], [6.917, 3.132, 23.017], [2.82, 8.386, 23.44], [5.624, 8.384, 23.385], [4.256, 8.384, 21.911], [1.483, 5.284, 18.984], [9.508, 8.383, 21.922], [2.82, 1.383, 23.44], [6.609, 8.173, 18.455], [3.136, 3.132, 21.623], [7.211, 2.694, 17.941], [4.69, 3.279, 17.612], [1.961, 3.064, 13.719], [3.141, 6.633, 21.631], [2.333, 2.908, 18.788], [4.256, 1.384, 21.91], [6.92, -0.369, 23.017], [0.376, 1.384, 23.399], [9.508, 1.383, 21.923], [1.67, 3.131, 23.021], [3.601, 1.48, 18.034], [4.075, 4.496, 14.297], [8.389, 6.636, 21.626], [5.62, 4.883, 23.388], [1.67, 6.632, 23.022], [5.667, 6.631, 21.429], [0.419, 6.635, 21.437], [6.84, 5.116, 19.153], [3.14, -0.365, 21.624], [4.808, -0.06, 17.646], [5.747, 2.318, 14.886], [1.675, -0.368, 23.022], [4.074, 7.488, 13.231], [5.578, 6.666, 19.252], [4.369, 4.796, 19.812], [1.897, 0.322, 18.124], [4.696, 1.443, 19.761], [0.372, 4.887, 23.389], [2.2, 4.6, 16.311], [8.062, 4.885, 23.44], [4.254, 4.882, 21.913], [3.144, 4.746, 18.023], [5.624, 1.385, 23.384], [4.454, 8.37, 19.837], [7.444, 4.704, 15.478], [8.717, 1.431, 18.194], [9.563, 8.4, 19.777], [8.393, -0.368, 21.631], [0.418, -0.369, 21.442], [5.668, -0.368, 21.431], [2.104, 5.118, 14.442], [9.504, 4.886, 21.916], [7.522, 0.284, 19.157], [5.808, 1.082, 11.476], [6.327, 3.414, 16.375], [8.794, 7.829, 12.145], [7.864, 7.78, 16.15], [7.599, 2.304, 13.106], [9.352, 4.593, 16.231], [9.654, 6.246, 17.3], [3.459, 8.463, 16.718], [-0.047, 4.346, 14.376], [10.195, 2.218, 12.455], [6.054, 5.271, 14.112], [6.664, 7.114, 13.742], [1.352, 1.286, 10.434], [1.328, 5.535, 10.738], [-0.124, 1.762, 14.937]]}, "run_times": ["melt and quench of 2 cells with the learned potential PET-MAD, 64 runs (160 atoms): 2,010 to 4,848 s each on 4 vCPUs (AMD EPYC, Intel Xeon).", "r²SCAN relaxation, 128 runs (160 atoms): 110 to 1,041 s each on 16 vCPUs (AMD EPYC, Intel Xeon).", "HSE06 single point, 4 runs (160 atoms): 398 to 559 s each on 16 vCPUs (AMD EPYC)."]}